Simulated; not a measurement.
{"formula": "SrRu2BP", "space_group": "I4mm", "property": "Mössbauer parameters", "of": {"nucleus": "99Ru"}, "method": {"name": "r²SCAN", "program": "dft", "known_error": "In our tests its isomer shifts missed 11 measured ones by 0.06 mm/s on average, of a range of 1.9."}, "notes": ["The parameters are for atoms at rest. Velocities are for the γ ray of 89.4 keV. The coupling is eQVzz, for the excited level's tabulated quadrupole moment Q of +231 mb (Stone, IAEA, INDC(NDS)-0833, 2021).", "The isomer shift is against Ru metal, from the density at the nucleus by a straight line that is fitted to the measured shifts of 11 sites. Four of those are complex ions, which we calculated in salts of our own choice. We haven't compared this nucleus's calculated couplings with measured ones."], "values": {"sites": {"Ru": {"isomer_shift_mm_per_s": -0.26, "quadrupole_coupling_mm_per_s": 0.95, "Vzz_1e21_V_per_m2": 12.3, "asymmetry": 0.16, "Vzz_axis": "along c"}}}, "structure": {"cell": {"a": 4.021, "c": 10.746}, "sites": [["Sr", "2a", 0, 0, 0], ["Ru", "4b", 0, 0.5, 0.2416], ["B", "2a", 0, 0, 0.6781], ["P", "2a", 0, 0, 0.3416]], "relaxed_in": "r²SCAN", "starting_structure": "a calculated one from the Open Quantum Materials Database"}, "ground_state": {"method": "r²SCAN", "program": "dft", "energy_above_hull_meV_per_atom": 0, "magnetic_order": "none"}, "notes_on_the_results": {"notes": ["By Löwdin's projections, Ru's d orbitals hold 7.41 electrons, and dxy + dx²−y² − (dxz + dyz)/2 − dz² is −0.30, with z along the axis of Vzz. These counts move charge from anions to cations, so they compare only between sites with like neighbours, and to about 0.03 electron. A positive imbalance makes Vzz more positive, but uneven p orbitals, which aren't counted, often outweigh it."]}, "run_times": {"this_property": ["r²SCAN single point with electric field gradients, 2 runs (5 atoms): 17 s (2,048 k-points) and 26 s (4,608 k-points) on 4 vCPUs (AMD EPYC).", "r²SCAN single point (5 atoms, 972 k-points): 12 s on 4 vCPUs (AMD EPYC).", "Together these used 3.7 vCPU-minutes."]}}